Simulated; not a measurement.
{"formula": "CaC2", "space_group": "Immm", "property": "refractive index and optical absorption", "method": {"name": "r²SCAN by independent particles, moved to HSE06's gap, without excitons, local fields, phonons or spin–orbit coupling", "program": "dft", "known_error": "In our tests on 54 crystals with direct gaps over 1.2 eV, it missed the refractive index measured below the gap by 3% on average, while Abbe numbers were about a quarter too high, and absorption near the edge was often only half the measured."}, "notes": ["Local fields, which are strong in a molecule or a molecular ion, would lower the index most along its bonds, and can halve the birefringence.", "The onsets share the error of HSE06's gap. In our tests on 150 semiconductors to which it gave 1 to 4 eV, HSE06 missed the measured gap by 0.3 eV on average, and was up to about 1 eV too narrow in ionic ones.", "The remaining notes are on the crystal's structure and ground state.", "The gap in r²SCAN is typically 20 to 30% too narrow, by our tests."], "structure": {"cell": {"a": 3.779, "b": 4.87, "c": 5.33}, "sites": [["Ca", "2a", 0, 0, 0], ["C", "4h", 0, 0.1282, 0.5]], "relaxed_in": "r²SCAN", "starting_structure": "a calculated one from the Materials Project"}, "values": {"refractive_index_at_long_wavelengths": 1.94, "electronic_permittivity": 3.78, "refractive_index_at_589_nm": 2.0, "refractive_index_at_589_nm_by_polarisation": {"along a": 1.84, "along b": 2.24, "along c": 1.9}, "birefringence_at_long_wavelengths": 0.351, "birefringence_at_589_nm": 0.397, "abbe_number": 23, "onset_of_direct_absorption_at_1_per_μm_eV": 4.06, "onset_above_band_gap_eV": 0.27, "onset_of_direct_absorption_at_10_per_μm_eV": 4.81, "direct_absorption_at_589_nm_per_μm": 0, "efficiency_of_an_ideal_solar_cell_0.5_μm_thick_by_direct_absorption_percent": 0.0}, "measured": ["Measured on CaC2 (tetragonal, I4/mmm): refractive index 1.75 (at 589 nm, 298 K).", "Measured on CaC2 (I4/mmm): refractive index 1.75.", "Measured on CaC2 (phase not stated): refractive index 1.75 (at 589 nm, tetragonal form).", "Measured on CaC2 (I4/mmm): size of the birefringence 0.05 (at 589 nm).", "Measured on CaC2 (orthorhombic): size of the birefringence 0.05."], "ground_state": {"method": "r²SCAN", "program": "dft", "energy_above_hull_meV_per_atom": 97, "magnetic_order": "none"}, "notes_on_the_results": {"notes": ["Every transition is moved up by 0.81 eV, which makes the least direct gap 3.78 eV, as in HSE06. That is also its band gap.", "The transition across r²SCAN's least direct gap, at Γ, is forbidden or nearly so: its Kane energy 2|p|²/m is under 0.01 eV. The first transition at that point whose mean Kane energy is 1 eV or more lies 0.25 eV higher.", "Some polarisation reaches 1 per μm at 4.03 eV, and at 4.63 eV all of them do, a spread of 0.60 eV. By axis, it is first reached at 4.63 eV along a, 4.03 eV along b and 4.54 eV along c.", "Up to 11 eV, the mean ε₂, smoothed by 0.1 eV, has peaks of 6.7 at 6.9 eV and 3.6 at 9.7 eV.", "The remaining notes are on the crystal's structure and ground state.", "Another structure of this formula, one from the Materials Project in space group C2/c, lies 7 meV per atom below the crystal."]}, "run_times": {"this_property": ["HSE06 single point with band energies, 2 runs (3 atoms, 192 k-points): 5 s (bands at 1 k-point) and 7 s (bands at 3 k-points) on 16 vCPUs (AMD EPYC).", "r²SCAN single point with independent-particle optics (3 atoms, 320 k-points, 80-point k-mesh for the optics, 25 bands, k·p interpolation between the k-points): 17 s on 4 vCPUs (AMD EPYC).", "r²SCAN single point with independent-particle optics (3 atoms, 320 k-points, 1 k-point for the optics, 11 empty bands): 4 s on 4 vCPUs (AMD EPYC).", "Together these used 4.6 vCPU-minutes."]}}